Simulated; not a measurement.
{"material": "amorphous SiO₂/largely crystalline HfO₂ with an oxide layer of 75% Ta and 25% Mo", "family": "dipole layers between amorphous silica and largely crystalline hafnia", "design": {"dopant": "Mo", "codopant": "Ta", "share": 75}, "added_cations_1e14_per_cm2": {"Mo": 1.81, "Ta": 5.44}, "method": "Learned potentials made this structure. NEP89 quenched the two films, and PET-MAD relaxed them, and then, with every mass set to 25 u, melted the middle of the stack at 5000 K, held it at 3200 K for 4.5 ps, cooled it to 1400 K in 9 ps and then to 100 K, and relaxed it. r²SCAN at 500 eV (PAW, Γ point, dipole correction) then relaxed it for up to 12 steps, towards 0.12 eV/Å. Atoms tagged 0 stayed where the potentials put them, and those tagged 2 moved as one body. The undoped stacks' and crystalline oxides' values were calculated beforehand in the DFT code, with the same PAW files. A threshold shift is the vacuum step of a blank, which is the same stack with a layer of HfO₂, less this stack's.", "check_against_measurements": "This method missed its check: for six elements, differences between mean shifts were 0.32 V off, where 0.25 was allowed and predicting no change gives 0.44. That supports a large change's direction, and not its size. The other quantities are unchecked. No measured shift was compared for Mo.", "limits": "There is no silicon channel, gate metal or fixed charge, and the layer was put at the interface by hand. The potentials have no explicit long-range electrostatics. PET-MAD's energies favour large dipoles more than r²SCAN's do, so it probably exaggerates differences between layers. The slab's free faces can set its gap. The melt's height is fixed by an assumed volume for each oxide, which the added thickness mostly repeats.", "note": "This is one small glass. Its step scatters from glass to glass by 0.6 to 1.2 V, depending on the layer, so only the mean of many is a prediction. A state's shares are as the DFT code divides it among the atoms, and another division would give other shares.", "zero_of_the_shifts": "The blank only adds HfO₂ to HfO₂, which should shift nothing, yet its vacuum step lies 0.26 ± 0.05 V from that of the stack with no layer, for an unknown cause. So the zero of these shifts is unsure by about that much, and those from the blank were mostly more negative than the measured ones.", "threshold_shift_of_all_cells_V": {"mean": -0.332, "standard_error": 0.071, "cells": 123, "mean_from_the_stack_with_no_layer": -0.061}, "r2SCAN": {"vacuum_step_hafnia_less_silica_eV": -1.774, "slab_gap_eV": 2.646, "highest_filled_state_shares": {"Si": 0.01, "O": 0.95, "Hf": 0.03, "Ta": 0.01, "Mo": 0.0}, "lowest_empty_state_shares": {"Si": 0.0, "O": 0.38, "Hf": 0.04, "Ta": 0.02, "Mo": 0.55}, "threshold_shift_V": 0.248, "largest_force_left_eV_per_angstrom": 0.1, "dopants": {"Mo": {"effective_coordination_number": 4.43, "oxygen_bond_angstrom": 1.82, "share_of_its_oxygens_on_Si": 0.0, "share_of_its_oxygens_on_Hf": 0.7}, "Ta": {"effective_coordination_number": 5.08, "oxygen_bond_angstrom": 1.937, "share_of_its_oxygens_on_Si": 0.28, "share_of_its_oxygens_on_Hf": 0.59}}, "Si_O_Si_bridges": 43, "oxygens_on_one_Si": 10, "O_O_bonds": 0}, "structure_from_the_learned_potentials": {"cell_angstrom": [10.5, 10.5, 30.0], "elements": "Si Si O O Si O Si O Si Si O O O O O O Si O O Si O O Si O O O O O Si O O O O Si O O Si Si O O Si O Si Si O O Si Si O O O O O O Si O O O O O O O Si O O Si O Si Si O O Si O O O Hf Hf O Hf Hf O Hf Hf O O O O O O Hf O O O O O O O O O Hf Hf O O O Hf Hf O O O Hf O O O O Hf O Hf O O Hf Hf O Hf Hf Hf Hf O O O O O Hf O Hf O O O O O Hf O O O Hf O Ta O O O O Mo O Ta O Mo O O O Ta O O O O Ta Ta O O O O Ta O O O", "tags": "10101111000111100010000110110000000110011110001110101001110001100001000111221222111212212211122122212112111212222121112212112121112222112121112211111111111111111111111111111", "positions_angstrom": [[0.934, 3.113, 12.132], [3.743, 7.962, 6.181], [3.64, 0.923, 12.743], [6.683, 7.696, 8.076], [7.921, 7.04, 11.326], [1.182, 7.71, 9.559], [6.92, 9.947, 11.805], [2.686, 5.583, 9.188], [7.82, 4.75, 7.234], [2.595, 2.684, 7.51], [5.491, 1.182, 6.347], [7.314, 3.808, 14.776], [3.485, 5.607, 12.619], [5.911, 10.119, 13.065], [5.97, 10.02, 10.477], [7.615, 5.301, 8.752], [2.109, 6.927, 8.49], [10.08, 1.79, 8.346], [6.516, 6.687, 10.542], [6.416, 6.373, 8.96], [4.412, 10.348, 8.309], [3.906, 3.559, 7.829], [4.159, 0.345, 6.773], [7.604, 8.496, 11.941], [4.224, 7.842, 17.68], [9.396, 4.462, 7.07], [4.871, 3.179, 12.556], [4.268, 1.566, 10.392], [6.806, 7.455, 6.464], [1.114, 6.364, 7.358], [6.284, 1.548, 8.844], [2.072, 2.208, 8.946], [2.573, 7.153, 5.329], [4.028, 4.717, 8.95], [5.128, 5.672, 8.297], [0.186, 3.211, 10.662], [10.069, 7.961, 9.58], [6.64, 1.864, 7.278], [7.368, 5.939, 6.208], [2.487, 3.081, 11.677], [0.826, 0.378, 13.876], [0.336, 4.362, 12.982], [9.768, 10.441, 11.451], [9.496, 8.738, 6.536], [3.752, 9.564, 5.881], [1.523, 3.654, 6.837], [3.83, 2.19, 11.81], [0.574, 2.021, 9.605], [4.638, 4.517, 10.47], [0.493, 5.216, 5.141], [5.964, 5.413, 12.984], [6.892, 3.44, 7.001], [0.821, 1.857, 13.164], [9.544, 8.254, 8.097], [1.056, 6.641, 5.766], [9.172, 6.831, 10.303], [9.696, 9.22, 10.447], [0.42, 0.793, 10.652], [3.296, 7.754, 7.745], [2.926, 1.389, 6.62], [8.011, 1.134, 6.881], [10.318, 10.038, 12.916], [4.756, 4.742, 12.111], [10.473, 7.84, 5.584], [5.292, 7.533, 5.848], [9.605, 1.288, 6.852], [10.063, 10.273, 6.471], [5.208, 0.58, 9.536], [0.107, 3.94, 6.133], [7.954, 8.522, 5.994], [10.096, 2.412, 5.744], [3.166, 6.742, 13.742], [5.776, 5.74, 21.315], [3.391, 8.798, 20.296], [1.827, 3.935, 23.042], [8.546, 0.434, 24.424], [4.378, 0.212, 20.759], [4.545, 7.439, 22.849], [3.3, 0.436, 24.434], [5.96, 2.185, 23.323], [1.185, 6.096, 16.627], [6.691, 5.935, 17.591], [9.316, 0.34, 20.72], [9.797, 3.938, 22.838], [8.33, 2.296, 20.611], [9.796, 0.437, 22.842], [4.596, 2.189, 24.8], [5.722, 9.237, 21.209], [4.545, 0.44, 22.846], [0.713, 5.686, 23.324], [6.222, 3.895, 19.214], [0.048, 4.081, 19.051], [5.546, 2.012, 20.997], [9.794, 7.437, 22.839], [1.826, 7.438, 23.044], [0.321, 2.273, 21.167], [9.844, 2.188, 24.798], [7.404, 9.187, 24.848], [7.403, 5.682, 24.853], [10.031, 5.372, 17.51], [5.96, 9.186, 23.326], [6.454, 7.326, 19.109], [4.571, 9.974, 15.568], [2.153, 2.186, 24.859], [9.894, 0.83, 17.066], [6.736, 1.929, 19.231], [2.199, 4.104, 14.825], [2.154, 9.186, 24.858], [0.445, 9.203, 21.233], [3.298, 7.436, 24.436], [7.075, 0.436, 23.032], [4.546, 3.943, 22.848], [1.825, 0.436, 23.046], [5.034, 0.504, 18.84], [0.713, 2.186, 23.327], [2.472, 0.667, 20.221], [4.72, 4.205, 20.499], [2.618, 9.89, 17.778], [9.845, 9.182, 24.798], [8.549, 7.432, 24.425], [9.486, 4.018, 20.774], [7.402, 2.183, 24.847], [1.653, 9.367, 19.464], [3.359, 6.067, 17.16], [0.712, 9.185, 23.327], [4.946, 7.387, 20.488], [7.076, 3.936, 23.033], [5.049, 5.126, 17.04], [3.93, 5.88, 19.53], [0.075, 0.402, 19.188], [7.072, 7.434, 23.04], [3.298, 3.936, 24.435], [9.844, 5.683, 24.795], [8.548, 3.933, 24.423], [0.5, 5.627, 21.296], [2.174, 10.008, 14.063], [4.595, 5.687, 24.81], [7.735, 0.11, 19.432], [2.152, 5.686, 24.855], [1.509, 2.347, 19.552], [8.688, 8.659, 20.332], [3.005, 3.302, 20.235], [4.597, 9.188, 24.804], [5.958, 5.684, 23.331], [3.841, 8.126, 13.179], [4.077, 9.904, 13.75], [3.654, 6.522, 15.255], [8.34, 6.18, 12.619], [8.517, 2.179, 17.915], [1.09, 1.941, 17.568], [2.075, 3.001, 16.274], [8.216, 0.468, 11.645], [7.428, 5.636, 14.207], [1.524, 6.755, 13.862], [7.59, 2.788, 16.309], [0.625, 7.524, 19.256], [2.735, 4.001, 17.572], [8.096, 4.52, 17.168], [4.48, 9.666, 17.402], [6.454, 9.318, 17.441], [0.07, 3.861, 16.108], [6.791, 6.63, 15.619], [9.244, 9.505, 17.378], [7.907, 8.748, 18.466], [0.582, 5.292, 14.612], [8.732, 5.854, 20.317], [8.647, 6.982, 17.805], [3.206, 1.822, 15.84], [8.393, 1.426, 15.568], [10.006, 7.224, 20.742], [6.105, 2.229, 16.995], [0.351, 0.632, 15.388], [9.31, 5.817, 14.998]]}, "structure_after_r2SCAN": {"cell_angstrom": [10.5, 10.5, 30.0], "elements": "Si Si O O Si O Si O Si Si O O O O O O Si O O Si O O Si O O O O O Si O O O O Si O O Si Si O O Si O Si Si O O Si Si O O O O O O Si O O O O O O O Si O O Si O Si Si O O Si O O O Hf Hf O Hf Hf O Hf Hf O O O O O O Hf O O O O O O O O O Hf Hf O O O Hf Hf O O O Hf O O O O Hf O Hf O O Hf Hf O Hf Hf Hf Hf O O O O O Hf O Hf O O O O O Hf O O O Hf O Ta O O O O Mo O Ta O Mo O O O Ta O O O O Ta Ta O O O O Ta O O O", "tags": "10101111000111100010000110110000000110011110001110101001110001100001000111221222111212212211122122212112111212222121112212112121112222112121112211111111111111111111111111111", "positions_angstrom": [[0.901, 2.916, 12.149], [3.743, 7.962, 6.181], [3.614, 0.811, 12.708], [6.683, 7.696, 8.076], [7.946, 7.039, 11.362], [1.181, 7.735, 9.551], [6.937, 9.952, 11.789], [2.69, 5.59, 9.195], [7.82, 4.75, 7.234], [2.595, 2.684, 7.51], [5.491, 1.182, 6.347], [7.413, 3.512, 14.564], [3.553, 5.454, 12.718], [5.926, 10.099, 13.049], [5.989, 10.009, 10.461], [7.615, 5.301, 8.752], [2.109, 6.927, 8.49], [10.08, 1.79, 8.346], [6.555, 6.674, 10.549], [6.416, 6.373, 8.96], [4.412, 10.348, 8.309], [3.906, 3.559, 7.829], [4.159, 0.345, 6.773], [7.634, 8.512, 11.926], [3.95, 7.542, 17.885], [9.396, 4.462, 7.07], [4.875, 3.056, 12.527], [4.249, 1.525, 10.366], [6.806, 7.455, 6.464], [1.114, 6.364, 7.358], [6.284, 1.548, 8.844], [2.072, 2.208, 8.946], [2.573, 7.153, 5.329], [4.028, 4.717, 8.95], [5.128, 5.672, 8.297], [0.153, 3.11, 10.691], [10.063, 7.965, 9.57], [6.64, 1.864, 7.278], [7.368, 5.939, 6.208], [2.453, 2.953, 11.716], [0.797, 0.086, 13.744], [0.336, 4.174, 12.999], [9.73, 10.407, 11.352], [9.496, 8.738, 6.536], [3.752, 9.564, 5.881], [1.523, 3.654, 6.837], [3.811, 2.087, 11.804], [0.583, 1.976, 9.594], [4.628, 4.471, 10.465], [0.493, 5.216, 5.141], [6.064, 5.237, 12.896], [6.892, 3.44, 7.001], [0.768, 1.65, 13.185], [9.544, 8.254, 8.097], [1.056, 6.641, 5.766], [9.226, 6.839, 10.367], [9.551, 9.291, 10.259], [0.459, 0.72, 10.618], [3.296, 7.754, 7.745], [2.926, 1.389, 6.62], [8.011, 1.134, 6.881], [10.292, 9.819, 12.735], [4.791, 4.622, 12.103], [10.473, 7.84, 5.584], [5.292, 7.533, 5.848], [9.605, 1.288, 6.852], [10.063, 10.273, 6.471], [5.22, 0.566, 9.526], [0.107, 3.94, 6.133], [7.954, 8.522, 5.994], [10.096, 2.412, 5.744], [3.196, 6.675, 13.729], [5.443, 5.458, 21.052], [3.05, 8.53, 20.216], [1.552, 3.624, 22.777], [8.272, 0.123, 24.159], [4.088, -0.08, 20.526], [4.271, 7.129, 22.584], [3.025, 0.126, 24.169], [5.686, 1.875, 23.059], [1.102, 5.85, 16.552], [6.538, 5.34, 17.649], [9.051, -0.01, 20.456], [9.523, 3.628, 22.573], [8.077, 1.948, 20.338], [9.522, 0.126, 22.577], [4.321, 1.879, 24.535], [5.433, 8.923, 20.914], [4.271, 0.129, 22.581], [0.439, 5.376, 23.059], [6.07, 3.631, 18.967], [-0.175, 3.778, 18.824], [5.304, 1.725, 20.704], [9.52, 7.127, 22.574], [1.552, 7.127, 22.779], [0.084, 1.963, 20.9], [9.57, 1.878, 24.533], [7.13, 8.876, 24.583], [7.129, 5.371, 24.588], [9.86, 5.124, 17.275], [5.686, 8.876, 23.061], [6.25, 6.922, 18.927], [4.402, 9.777, 15.473], [1.879, 1.876, 24.594], [9.74, 0.384, 16.837], [6.539, 1.583, 18.918], [2.278, 4.141, 14.908], [1.88, 8.876, 24.594], [0.159, 8.885, 20.985], [3.024, 7.126, 24.171], [6.801, 0.125, 22.767], [4.271, 3.633, 22.583], [1.551, 0.126, 22.781], [4.742, 0.217, 18.577], [0.438, 1.875, 23.062], [2.213, 0.38, 19.916], [4.49, 3.847, 20.3], [2.325, 9.535, 17.526], [9.57, 8.872, 24.533], [8.275, 7.122, 24.16], [9.229, 3.661, 20.512], [7.128, 1.873, 24.582], [1.384, 9.05, 19.239], [3.213, 5.762, 17.092], [0.438, 8.875, 23.062], [4.607, 7.093, 20.147], [6.802, 3.626, 22.769], [4.878, 4.837, 16.836], [3.648, 5.467, 19.282], [-0.19, 0.02, 18.936], [6.798, 7.123, 22.775], [3.024, 3.625, 24.17], [9.57, 5.373, 24.53], [8.274, 3.623, 24.158], [0.257, 5.328, 21.033], [2.157, 9.728, 13.812], [4.321, 5.376, 24.545], [7.437, -0.238, 19.192], [1.878, 5.376, 24.59], [1.301, 2.114, 19.297], [8.406, 8.336, 20.117], [2.752, 2.98, 20.182], [4.323, 8.878, 24.54], [5.684, 5.373, 23.066], [3.927, 7.969, 13.031], [4.072, 9.75, 13.629], [3.579, 6.642, 15.291], [8.379, 6.232, 12.696], [8.36, 1.75, 17.692], [0.872, 1.633, 17.33], [1.9, 2.794, 16.146], [8.214, 0.499, 11.63], [7.472, 5.414, 14.178], [1.541, 6.65, 13.75], [7.541, 2.42, 16.05], [0.364, 7.197, 19.028], [2.611, 3.588, 17.576], [8.033, 4.079, 17.007], [4.21, 9.338, 17.268], [6.149, 8.927, 17.276], [0.05, 3.569, 15.861], [6.733, 6.206, 15.62], [8.957, 9.096, 17.162], [7.623, 8.363, 18.256], [0.626, 5.201, 14.538], [8.427, 5.485, 20.178], [8.434, 6.566, 17.726], [2.878, 1.569, 15.504], [8.36, 1.056, 15.317], [9.723, 6.882, 20.494], [6.002, 1.931, 16.721], [0.263, 0.068, 15.245], [9.335, 5.626, 15.108]]}, "run_times": ["melt and quench of 2 cells with the learned potential PET-MAD, 64 runs (173 atoms): 2,261 to 5,002 s each on 4 vCPUs (AMD EPYC, Intel Xeon).", "r²SCAN relaxation, 128 runs (173 atoms): 143 to 1,154 s each on 16 vCPUs (AMD EPYC, Intel Xeon).", "HSE06 single point, 4 runs (173 atoms): 465 to 1,065 s each on 16 vCPUs (AMD EPYC, Intel Xeon)."]}